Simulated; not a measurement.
{"material": "amorphous SiZrO₄ on InGaSb₂", "family": "amorphous insulators on silicon, germanium and other cubic channels", "design": {"channel": "InGaSb2", "host": "Si", "guest": "Zr", "share": 0.5, "nitrogen": 0}, "what": "one periodic stack of amorphous SiZrO₄ and InGaSb₂(001), with two interfaces", "formula": "Ga24In24Zr29O128Sb40Si29", "method": "A stack is periodic, with two abrupt interfaces on InGaSb₂(001), and has no native oxide, interlayer, hydrogen or fixed charge. Both of the channel's faces end in Ga and In. The insulator has just enough extra anions to take the electrons of the faces' cut bonds. The channel is an unstrained, ordered cell of eight atoms, and not a random alloy. The insulator was melted and quenched between the faces by the learned potential PET-MAD, with every mass set to 25 u, under restraints that keep the channel whole, its back bonds free of anions, the anions apart and the film unpolarised. Then r²SCAN relaxed it for up to about eight steps at one k-point, with the channel's inner planes held, and lined up the two sides by the potentials at their atoms. The insulator's edges are medians over 6 cells of the glass alone, which PET-MAD quenched and r²SCAN relaxed. They are from PBE0 with 1/ε∞ of exact exchange, in one snapshot of PET-MAD's zero-point and 300 K vibrations. The channel's edges are HSE06's at r²SCAN's lattice, with the valence edge raised as spin–orbit coupling raises r²SCAN's. The code is our DFT code, but for the channel's lattice and spin–orbit shift and the glass's ε∞, which are VASP's.", "check_against_measurements": {"summary": "This method failed its check, against internal photoemission from one group on 12 channels and photoemission from seven groups on silicon. Between channels, a change in the insulator's conduction edge over the channel's valence edge was 0.68 eV off (root mean square), where 0.5 was allowed and predicting no change gives 0.70. A change of insulator was 0.69 eV off for electrons, against 0.64, and 0.87 for holes, against 0.92. Without silica, both were about twice as far off as predicting no change. Against internal photoemission, the conduction edges of insulators other than silica lay 0.5 eV too low on silicon, on average, and 0.5 eV too high on germanium. Barriers for holes were 0.7 eV too high on average, and Al₂O₃'s and HfO₂'s on silicon 0.9 to 2.3 eV too high. Nine of the alloy channels weren't compared, SiGe among them. The channel's gap, which the barrier for electrons subtracts, is unchecked, as are the density, the permittivity and the bonds.", "properties": {}}, "caveats": ["The potential feels no long-range field, and it sets where the ions near the interface end up, and so the interface's dipole. Melting eight pairs again in r²SCAN moved their mean barriers by up to 0.7 eV, and the standard errors leave that out.", "A stack has a gap if r²SCAN gives it over 0.3 eV at its one k-point. The others are averaged in, and the mean is unsound if they are the majority.", "By our own rule, a cell is partly crystallised if its cations' strongest Bragg peak is over half a perfect crystal's. Glassy ones have 0.15 to 0.4 of it, and some lie between.", "The hybrid's gaps of these glasses can miss those of real films by about 2 eV either way. Silica's is 9.9 eV against a measured 8.9 (Afanas'ev and Stesmans, 2000)."], "caution": "Some of these results are doubtful; see the notes after them.", "this_stack": {"electron_barrier_ev": 3.572, "hole_barrier_ev": 3.615, "r2scan_gap_at_one_k_point_ev": 1.01}, "mean_of_all_stacks": {"electron_barrier_ev": 3.239, "hole_barrier_ev": 3.949, "percent_with_a_gap": 100.0}, "partly_crystallised": false, "strongest_bragg_peak_of_the_cations": 0.14, "mean_atom_of_the_channel_faces": {"bonds_to_insulator_anions": 2.188, "bonds_to_insulator_cations": 0.25, "bonds_along_the_face": 0.0, "share_with_under_four_bonds": 0.125}, "largest_force_left_ev_angstrom": 0.121, "quench_ps": 13.8, "structure_from_learned_potential": {"lattice_angstrom": [[12.697, 0.0, 0.0], [0.0, 12.697, 0.0], [0.0, 0.0, 34.03]], "sites_fractional": [["Ga", 0.9966, 0.9578, 0.4589], ["In", 0.2135, 0.2758, 0.4875], ["Ga", 0.9448, 0.4712, 0.4539], ["In", 0.2397, 0.7375, 0.4597], ["Ga", 0.5063, 0.065, 0.4662], ["In", 0.7555, 0.213, 0.4765], ["Ga", 0.4914, 0.4556, 0.4592], ["In", 0.7754, 0.7611, 0.4723], ["Sb", 0.1099, 0.3722, 0.4209], ["Sb", 0.3684, 0.1599, 0.4212], ["Sb", 0.1257, 0.8668, 0.4098], ["Sb", 0.3902, 0.6138, 0.421], ["Sb", 0.6288, 0.3451, 0.4196], ["Sb", 0.8856, 0.1085, 0.4211], ["Sb", 0.6094, 0.8836, 0.4305], ["Sb", 0.8645, 0.6281, 0.4135], ["Ga", 0.9983, 0.2434, 0.3744], ["In", 0.2629, 0.013, 0.3733], ["Ga", 0.9951, 0.7442, 0.3702], ["In", 0.2464, 0.4959, 0.3738], ["Ga", 0.4976, 0.2488, 0.3716], ["In", 0.7431, 0.9914, 0.3753], ["Ga", 0.5049, 0.7548, 0.3765], ["In", 0.7378, 0.4889, 0.3718], ["Sb", 0.1164, 0.125, 0.3265], ["Sb", 0.3836, 0.375, 0.3265], ["Sb", 0.1164, 0.625, 0.3265], ["Sb", 0.3836, 0.875, 0.3265], ["Sb", 0.6164, 0.125, 0.3265], ["Sb", 0.8836, 0.375, 0.3265], ["Sb", 0.6164, 0.625, 0.3265], ["Sb", 0.8836, 0.875, 0.3265], ["Ga", 0.0, 0.0, 0.2798], ["In", 0.25, 0.25, 0.2798], ["Ga", 0.0, 0.5, 0.2798], ["In", 0.25, 0.75, 0.2798], ["Ga", 0.5, 0.0, 0.2798], ["In", 0.75, 0.25, 0.2798], ["Ga", 0.5, 0.5, 0.2798], ["In", 0.75, 0.75, 0.2798], ["Sb", 0.1164, 0.375, 0.2332], ["Sb", 0.3836, 0.125, 0.2332], ["Sb", 0.1164, 0.875, 0.2332], ["Sb", 0.3836, 0.625, 0.2332], ["Sb", 0.6164, 0.375, 0.2332], ["Sb", 0.8836, 0.125, 0.2332], ["Sb", 0.6164, 0.875, 0.2332], ["Sb", 0.8836, 0.625, 0.2332], ["Ga", 0.0, 0.25, 0.1866], ["In", 0.25, 0.0, 0.1866], ["Ga", 0.0, 0.75, 0.1866], ["In", 0.25, 0.5, 0.1866], ["Ga", 0.5, 0.25, 0.1866], ["In", 0.75, 0.0, 0.1866], ["Ga", 0.5, 0.75, 0.1866], ["In", 0.75, 0.5, 0.1866], ["Sb", 0.1164, 0.125, 0.1399], ["Sb", 0.3836, 0.375, 0.1399], ["Sb", 0.1164, 0.625, 0.1399], ["Sb", 0.3836, 0.875, 0.1399], ["Sb", 0.6164, 0.125, 0.1399], ["Sb", 0.8836, 0.375, 0.1399], ["Sb", 0.6164, 0.625, 0.1399], ["Sb", 0.8836, 0.875, 0.1399], ["Ga", 0.9944, 0.0055, 0.0961], ["In", 0.2537, 0.2488, 0.093], ["Ga", 0.0006, 0.4995, 0.094], ["In", 0.2546, 0.7467, 0.0955], ["Ga", 0.5024, 0.0057, 0.0914], ["In", 0.763, 0.2348, 0.0921], ["Ga", 0.5082, 0.4956, 0.0925], ["In", 0.7563, 0.7428, 0.0894], ["Sb", 0.1119, 0.3701, 0.0468], ["Sb", 0.4049, 0.1507, 0.0447], ["Sb", 0.1147, 0.8765, 0.0549], ["Sb", 0.3905, 0.6298, 0.0485], ["Sb", 0.6362, 0.3721, 0.0478], ["Sb", 0.8704, 0.0893, 0.0437], ["Sb", 0.6148, 0.8748, 0.0436], ["Sb", 0.9057, 0.6238, 0.0431], ["Ga", 0.9792, 0.2367, 0.0098], ["In", 0.2527, 0.0148, 0.0199], ["Ga", 0.0427, 0.7453, 0.9997], ["In", 0.2232, 0.5352, 0.0102], ["Ga", 0.5223, 0.2855, 0.9919], ["In", 0.7264, 0.9533, 0.9783], ["Ga", 0.4538, 0.7957, 0.0032], ["In", 0.7668, 0.4953, 0.9997], ["O", 0.8789, 0.5749, 0.6356], ["Si", 0.4476, 0.2888, 0.7831], ["O", 0.8253, 0.7146, 0.7538], ["Zr", 0.625, 0.9144, 0.7408], ["O", 0.3558, 0.5745, 0.6309], ["O", 0.1196, 0.7611, 0.8192], ["O", 0.3529, 0.4294, 0.5774], ["Si", 0.4617, 0.3947, 0.7013], ["O", 0.6887, 0.6312, 0.9847], ["O", 0.4026, 0.3805, 0.494], ["Zr", 0.3584, 0.4789, 0.8362], ["Zr", 0.6952, 0.559, 0.6345], ["O", 0.1396, 0.195, 0.9333], ["Si", 0.1962, 0.2934, 0.9108], ["Si", 0.6291, 0.1807, 0.7461], ["O", 0.9673, 0.9075, 0.6711], ["O", 0.7666, 0.6077, 0.9117], ["O", 0.9713, 0.8321, 0.9677], ["Si", 0.6587, 0.1408, 0.9415], ["O", 0.8657, 0.1943, 0.5229], ["O", 0.837, 0.091, 0.6405], ["O", 0.0603, 0.9514, 0.7444], ["O", 0.1837, 0.7959, 0.731], ["Zr", 0.4941, 0.0585, 0.6708], ["O", 0.3646, 0.7204, 0.8885], ["O", 0.1065, 0.3847, 0.9023], ["O", 0.1475, 0.658, 0.9804], ["O", 0.4, 0.0212, 0.4991], ["Zr", 0.1013, 0.8638, 0.64], ["O", 0.9101, 0.6488, 0.8226], ["O", 0.416, 0.5162, 0.7006], ["O", 0.7824, 0.7914, 0.8559], ["Si", 0.3805, 0.819, 0.6502], ["O", 0.0689, 0.3971, 0.7328], ["O", 0.1591, 0.016, 0.6181], ["O", 0.4648, 0.5833, 0.5606], ["Zr", 0.1059, 0.0389, 0.56], ["O", 0.2613, 0.8158, 0.63], ["Si", 0.9561, 0.9085, 0.9302], ["Si", 0.1135, 0.2477, 0.6187], ["Zr", 0.4826, 0.4151, 0.5438], ["O", 0.5884, 0.4074, 0.7052], ["Si", 0.9489, 0.6485, 0.6644], ["Si", 0.9811, 0.2208, 0.8206], ["O", 0.5278, 0.9655, 0.5664], ["Zr", 0.1124, 0.4162, 0.7884], ["O", 0.4102, 0.924, 0.6737], ["O", 0.7122, 0.1177, 0.9841], ["Zr", 0.8058, 0.0109, 0.7978], ["O", 0.6873, 0.7934, 0.9353], ["O", 0.7358, 0.55, 0.813], ["O", 0.2164, 0.1323, 0.5195], ["O", 0.7075, 0.8749, 0.7868], ["Zr", 0.957, 0.8504, 0.5394], ["Zr", 0.8589, 0.132, 0.5828], ["Zr", 0.8722, 0.2828, 0.9111], ["O", 0.7237, 0.2566, 0.7305], ["O", 0.3502, 0.8156, 0.7968], ["O", 0.5183, 0.1375, 0.6226], ["O", 0.0489, 0.4918, 0.8393], ["Si", 0.7218, 0.8008, 0.58], ["O", 0.9543, 0.6941, 0.5504], ["O", 0.2567, 0.9645, 0.5526], ["O", 0.5158, 0.2833, 0.5707], ["O", 0.2803, 0.3443, 0.9416], ["O", 0.6433, 0.4478, 0.8887], ["O", 0.5373, 0.8235, 0.8748], ["O", 0.8616, 0.3665, 0.4778], ["Si", 0.7614, 0.696, 0.7129], ["Si", 0.1356, 0.071, 0.9203], ["O", 0.0426, 0.7169, 0.6463], ["Si", 0.2888, 0.9063, 0.9457], ["O", 0.4997, 0.5732, 0.8514], ["Si", 0.4342, 0.6024, 0.6666], ["O", 0.7283, 0.6759, 0.5925], ["O", 0.108, 0.2086, 0.8109], ["O", 0.0473, 0.1751, 0.586], ["O", 0.3289, 0.1187, 0.655], ["O", 0.9083, 0.131, 0.8004], ["O", 0.3976, 0.8063, 0.5412], ["O", 0.4452, 0.4041, 0.9802], ["O", 0.9432, 0.2672, 0.9613], ["Zr", 0.2491, 0.1437, 0.8314], ["O", 0.0518, 0.9716, 0.5088], ["O", 0.6648, 0.7767, 0.7109], ["Zr", 0.3868, 0.2487, 0.6139], ["O", 0.9187, 0.883, 0.7953], ["Si", 0.7601, 0.4823, 0.9037], ["Zr", 0.7422, 0.4005, 0.7089], ["Si", 0.3219, 0.0621, 0.5326], ["O", 0.0804, 0.6021, 0.9059], ["O", 0.6818, 0.0699, 0.7621], ["O", 0.7507, 0.0097, 0.8503], ["O", 0.3557, 0.2094, 0.7963], ["O", 0.4813, 0.9433, 0.7629], ["O", 0.3828, 0.9188, 0.9145], ["O", 0.7904, 0.4196, 0.9442], ["O", 0.4272, 0.3344, 0.6607], ["Si", 0.3699, 0.4338, 0.9443], ["O", 0.4355, 0.4517, 0.903], ["O", 0.7427, 0.4118, 0.647], ["O", 0.988, 0.8523, 0.8896], ["O", 0.4161, 0.3379, 0.7401], ["O", 0.4003, 0.7204, 0.6801], ["O", 0.2738, 0.977, 0.7545], ["O", 0.5645, 0.2352, 0.7814], ["Si", 0.4914, 0.8457, 0.5688], ["O", 0.9554, 0.2212, 0.8679], ["O", 0.7812, 0.6196, 0.5167], ["O", 0.9144, 0.8469, 0.4802], ["Zr", 0.2139, 0.6995, 0.7802], ["O", 0.2627, 0.2566, 0.8734], ["O", 0.8634, 0.7353, 0.6843], ["O", 0.4626, 0.3813, 0.8153], ["Zr", 0.6995, 0.8999, 0.8874], ["O", 0.4628, 0.8087, 0.6132], ["O", 0.7099, 0.1092, 0.573], ["Si", 0.3532, 0.5588, 0.5844], ["O", 0.8946, 0.4853, 0.5651], ["O", 0.3369, 0.8884, 0.9909], ["O", 0.5752, 0.5062, 0.502], ["O", 0.957, 0.3415, 0.8045], ["O", 0.4757, 0.7689, 0.9522], ["O", 0.3418, 0.6168, 0.8058], ["O", 0.6026, 0.7804, 0.5575], ["O", 0.173, 0.0548, 0.8765], ["O", 0.8706, 0.469, 0.7515], ["O", 0.5825, 0.716, 0.7988], ["Zr", 0.9738, 0.7866, 0.8378], ["O", 0.7396, 0.8734, 0.6174], ["O", 0.7428, 0.2014, 0.9128], ["O", 0.9435, 0.9947, 0.5712], ["O", 0.2331, 0.2605, 0.6035], ["O", 0.6411, 0.4915, 0.5802], ["Zr", 0.2461, 0.7898, 0.5597], ["Zr", 0.2225, 0.6594, 0.9218], ["Zr", 0.6294, 0.6062, 0.5445], ["Zr", 0.8764, 0.4933, 0.8155], ["O", 0.2389, 0.5297, 0.8766], ["Zr", 0.5613, 0.1192, 0.5617], ["O", 0.0916, 0.8567, 0.5795], ["O", 0.3849, 0.1349, 0.5635], ["O", 0.3431, 0.0128, 0.8231], ["O", 0.1711, 0.7696, 0.5106], ["Si", 0.1785, 0.9244, 0.7309], ["O", 0.9928, 0.574, 0.6998], ["O", 0.6343, 0.019, 0.9254], ["O", 0.5681, 0.614, 0.9224], ["O", 0.3063, 0.5441, 0.9539], ["O", 0.6026, 0.1363, 0.4991], ["O", 0.2624, 0.6332, 0.5676], ["O", 0.1269, 0.1787, 0.6601], ["O", 0.2242, 0.0173, 0.9527], ["Zr", 0.4557, 0.7212, 0.8285], ["O", 0.8454, 0.4285, 0.8738], ["Si", 0.2072, 0.0789, 0.6563], ["O", 0.0512, 0.3569, 0.6248], ["Si", 0.1124, 0.4995, 0.8799], ["Si", 0.5415, 0.5227, 0.8916], ["O", 0.5402, 0.151, 0.7135], ["O", 0.8185, 0.9469, 0.7248], ["O", 0.2526, 0.3994, 0.807], ["O", 0.0254, 0.018, 0.9342], ["O", 0.5538, 0.5998, 0.6499], ["Si", 0.3673, 0.942, 0.7855], ["O", 0.794, 0.8369, 0.5435], ["O", 0.0816, 0.3227, 0.5192], ["O", 0.5542, 0.2135, 0.948], ["Zr", 0.7956, 0.9613, 0.6624], ["Zr", 0.936, 0.3415, 0.5306], ["O", 0.1861, 0.9743, 0.6856], ["Si", 0.446, 0.8071, 0.9085], ["O", 0.6392, 0.9825, 0.6825], ["O", 0.2101, 0.8139, 0.9332], ["Zr", 0.9391, 0.8583, 0.7316], ["Si", 0.677, 0.6681, 0.9399], ["O", 0.1394, 0.5691, 0.7726], ["O", 0.7338, 0.5781, 0.6978], ["O", 0.904, 0.3877, 0.6858], ["Zr", 0.7409, 0.7117, 0.8073], ["O", 0.9767, 0.5323, 0.5014], ["Zr", 0.9031, 0.4108, 0.6245], ["Si", 0.9666, 0.4577, 0.7184], ["O", 0.8693, 0.2943, 0.5879], ["O", 0.831, 0.9412, 0.9292], ["Si", 0.9023, 0.587, 0.5346]]}, "structure_after_r2scan": {"lattice_angstrom": [[12.697, 0.0, 0.0], [0.0, 12.697, 0.0], [0.0, 0.0, 34.03]], "sites_fractional": [["Ga", 0.9922, 0.9609, 0.4576], ["In", 0.2126, 0.2872, 0.4892], ["Ga", 0.937, 0.4714, 0.4519], ["In", 0.2324, 0.7401, 0.4595], ["Ga", 0.5006, 0.0654, 0.4654], ["In", 0.7495, 0.2166, 0.4748], ["Ga", 0.4766, 0.4544, 0.458], ["In", 0.7669, 0.7663, 0.4734], ["Sb", 0.1053, 0.3726, 0.4216], ["Sb", 0.3649, 0.1647, 0.4207], ["Sb", 0.1225, 0.8696, 0.4091], ["Sb", 0.383, 0.6166, 0.4216], ["Sb", 0.62, 0.3463, 0.4203], ["Sb", 0.8821, 0.1119, 0.4208], ["Sb", 0.6038, 0.8837, 0.4308], ["Sb", 0.8592, 0.6338, 0.4141], ["Ga", 0.9973, 0.2431, 0.374], ["In", 0.2637, 0.0139, 0.3734], ["Ga", 0.9939, 0.7429, 0.37], ["In", 0.2432, 0.4938, 0.3741], ["Ga", 0.4959, 0.2471, 0.3705], ["In", 0.7416, 0.9903, 0.3757], ["Ga", 0.5036, 0.7539, 0.376], ["In", 0.7362, 0.4885, 0.3728], ["Sb", 0.1164, 0.125, 0.3265], ["Sb", 0.3836, 0.375, 0.3265], ["Sb", 0.1164, 0.625, 0.3265], ["Sb", 0.3836, 0.875, 0.3265], ["Sb", 0.6164, 0.125, 0.3265], ["Sb", 0.8836, 0.375, 0.3265], ["Sb", 0.6164, 0.625, 0.3265], ["Sb", 0.8836, 0.875, 0.3265], ["Ga", 0.0, 0.0, 0.2798], ["In", 0.25, 0.25, 0.2798], ["Ga", 0.0, 0.5, 0.2798], ["In", 0.25, 0.75, 0.2798], ["Ga", 0.5, 0.0, 0.2798], ["In", 0.75, 0.25, 0.2798], ["Ga", 0.5, 0.5, 0.2798], ["In", 0.75, 0.75, 0.2798], ["Sb", 0.1164, 0.375, 0.2332], ["Sb", 0.3836, 0.125, 0.2332], ["Sb", 0.1164, 0.875, 0.2332], ["Sb", 0.3836, 0.625, 0.2332], ["Sb", 0.6164, 0.375, 0.2332], ["Sb", 0.8836, 0.125, 0.2332], ["Sb", 0.6164, 0.875, 0.2332], ["Sb", 0.8836, 0.625, 0.2332], ["Ga", 0.0, 0.25, 0.1866], ["In", 0.25, 0.0, 0.1866], ["Ga", 0.0, 0.75, 0.1866], ["In", 0.25, 0.5, 0.1866], ["Ga", 0.5, 0.25, 0.1866], ["In", 0.75, 0.0, 0.1866], ["Ga", 0.5, 0.75, 0.1866], ["In", 0.75, 0.5, 0.1866], ["Sb", 0.1164, 0.125, 0.1399], ["Sb", 0.3836, 0.375, 0.1399], ["Sb", 0.1164, 0.625, 0.1399], ["Sb", 0.3836, 0.875, 0.1399], ["Sb", 0.6164, 0.125, 0.1399], ["Sb", 0.8836, 0.375, 0.1399], ["Sb", 0.6164, 0.625, 0.1399], ["Sb", 0.8836, 0.875, 0.1399], ["Ga", 0.9931, 0.0059, 0.0961], ["In", 0.2508, 0.2526, 0.0926], ["Ga", 0.9994, 0.5, 0.0936], ["In", 0.2531, 0.7488, 0.0953], ["Ga", 0.5018, 0.006, 0.0914], ["In", 0.7603, 0.2368, 0.0918], ["Ga", 0.5075, 0.4961, 0.0927], ["In", 0.7533, 0.7447, 0.0895], ["Sb", 0.1079, 0.3711, 0.045], ["Sb", 0.4025, 0.1517, 0.0444], ["Sb", 0.1109, 0.8767, 0.0538], ["Sb", 0.3885, 0.63, 0.0481], ["Sb", 0.6307, 0.3721, 0.0467], ["Sb", 0.8659, 0.0863, 0.0435], ["Sb", 0.6103, 0.874, 0.0432], ["Sb", 0.9015, 0.626, 0.0426], ["Ga", 0.9707, 0.2379, 0.0101], ["In", 0.2473, 0.0182, 0.0202], ["Ga", 0.0371, 0.7481, 0.9985], ["In", 0.2195, 0.538, 0.0107], ["Ga", 0.5122, 0.2832, 0.9922], ["In", 0.7213, 0.9507, 0.9773], ["Ga", 0.4465, 0.7959, 0.0032], ["In", 0.7588, 0.5006, 0.9998], ["O", 0.8691, 0.5775, 0.6348], ["Si", 0.4372, 0.2907, 0.782], ["O", 0.814, 0.7165, 0.7526], ["Zr", 0.6145, 0.9165, 0.7395], ["O", 0.3443, 0.5756, 0.6293], ["O", 0.1083, 0.7664, 0.8165], ["O", 0.336, 0.4341, 0.5746], ["Si", 0.452, 0.3969, 0.6998], ["O", 0.6758, 0.6335, 0.9845], ["O", 0.3836, 0.3789, 0.493], ["Zr", 0.3491, 0.4795, 0.8356], ["Zr", 0.6835, 0.559, 0.6329], ["O", 0.1321, 0.198, 0.9326], ["Si", 0.1868, 0.2976, 0.9103], ["Si", 0.6191, 0.1831, 0.745], ["O", 0.957, 0.9095, 0.6696], ["O", 0.7596, 0.6121, 0.9127], ["O", 0.9635, 0.8341, 0.9666], ["Si", 0.6521, 0.1419, 0.941], ["O", 0.8566, 0.1992, 0.522], ["O", 0.8271, 0.0928, 0.6388], ["O", 0.0504, 0.9492, 0.7437], ["O", 0.178, 0.7976, 0.7292], ["Zr", 0.4854, 0.059, 0.6698], ["O", 0.3567, 0.7223, 0.8881], ["O", 0.096, 0.3889, 0.903], ["O", 0.1418, 0.6586, 0.98], ["O", 0.3905, 0.025, 0.4975], ["Zr", 0.0911, 0.866, 0.6393], ["O", 0.9014, 0.652, 0.8211], ["O", 0.4051, 0.5178, 0.6992], ["O", 0.7715, 0.7932, 0.8549], ["Si", 0.3707, 0.8213, 0.649], ["O", 0.0589, 0.4021, 0.7321], ["O", 0.1504, 0.0178, 0.6171], ["O", 0.4521, 0.5853, 0.559], ["Zr", 0.0962, 0.0435, 0.5587], ["O", 0.2521, 0.8188, 0.6286], ["Si", 0.9492, 0.9106, 0.9291], ["Si", 0.1037, 0.2501, 0.6183], ["Zr", 0.467, 0.4158, 0.5428], ["O", 0.5786, 0.4111, 0.7031], ["Si", 0.9385, 0.6512, 0.6636], ["Si", 0.9712, 0.2247, 0.8202], ["O", 0.5207, 0.9663, 0.564], ["Zr", 0.1031, 0.4203, 0.7877], ["O", 0.3995, 0.9253, 0.6733], ["O", 0.705, 0.114, 0.9832], ["Zr", 0.7964, 0.0144, 0.7965], ["O", 0.6793, 0.7981, 0.9358], ["O", 0.7262, 0.5544, 0.8126], ["O", 0.2083, 0.1377, 0.5183], ["O", 0.6968, 0.8785, 0.7854], ["Zr", 0.949, 0.8534, 0.5375], ["Zr", 0.8496, 0.1365, 0.581], ["Zr", 0.8654, 0.2871, 0.9114], ["O", 0.7135, 0.2607, 0.7302], ["O", 0.3419, 0.8194, 0.7962], ["O", 0.5085, 0.1372, 0.6216], ["O", 0.0413, 0.4945, 0.839], ["Si", 0.7118, 0.8001, 0.5781], ["O", 0.9439, 0.6954, 0.547], ["O", 0.2456, 0.9676, 0.5507], ["O", 0.5014, 0.2851, 0.57], ["O", 0.2729, 0.3467, 0.9405], ["O", 0.6365, 0.4527, 0.8888], ["O", 0.5289, 0.8248, 0.8746], ["O", 0.8532, 0.3648, 0.475], ["Si", 0.7502, 0.698, 0.7116], ["Si", 0.1292, 0.0738, 0.9201], ["O", 0.0329, 0.7188, 0.6454], ["Si", 0.282, 0.909, 0.9459], ["O", 0.4905, 0.5743, 0.8503], ["Si", 0.423, 0.6035, 0.6649], ["O", 0.7179, 0.6758, 0.5912], ["O", 0.0977, 0.2104, 0.8103], ["O", 0.0371, 0.1773, 0.5859], ["O", 0.3188, 0.1199, 0.6541], ["O", 0.8981, 0.1346, 0.8], ["O", 0.3868, 0.8086, 0.5401], ["O", 0.438, 0.4036, 0.9798], ["O", 0.9351, 0.2686, 0.9615], ["Zr", 0.239, 0.1472, 0.8307], ["O", 0.046, 0.9739, 0.5079], ["O", 0.654, 0.779, 0.7097], ["Zr", 0.3763, 0.2467, 0.6135], ["O", 0.9063, 0.8847, 0.7937], ["Si", 0.7531, 0.4869, 0.9041], ["Zr", 0.7324, 0.4034, 0.7079], ["Si", 0.312, 0.0648, 0.5311], ["O", 0.0737, 0.6071, 0.905], ["O", 0.6723, 0.0722, 0.7605], ["O", 0.7423, 0.011, 0.8489], ["O", 0.3435, 0.2127, 0.7945], ["O", 0.4702, 0.9488, 0.7611], ["O", 0.3747, 0.9208, 0.914], ["O", 0.7837, 0.4234, 0.9442], ["O", 0.4171, 0.336, 0.6594], ["Si", 0.3633, 0.4353, 0.9441], ["O", 0.4292, 0.4536, 0.9028], ["O", 0.7332, 0.4132, 0.6456], ["O", 0.9815, 0.8546, 0.8884], ["O", 0.4081, 0.3402, 0.7389], ["O", 0.3902, 0.7216, 0.6784], ["O", 0.2623, 0.9798, 0.7543], ["O", 0.5532, 0.235, 0.7805], ["Si", 0.4817, 0.8473, 0.5674], ["O", 0.9471, 0.226, 0.8675], ["O", 0.7686, 0.6182, 0.5154], ["O", 0.9065, 0.8528, 0.4788], ["Zr", 0.2052, 0.7024, 0.779], ["O", 0.2506, 0.2644, 0.8716], ["O", 0.8524, 0.738, 0.6831], ["O", 0.4533, 0.3821, 0.8146], ["Zr", 0.6904, 0.904, 0.8866], ["O", 0.4541, 0.8133, 0.6123], ["O", 0.6994, 0.1163, 0.5724], ["Si", 0.3399, 0.5623, 0.5827], ["O", 0.8799, 0.4888, 0.5653], ["O", 0.3315, 0.892, 0.9908], ["O", 0.5608, 0.5017, 0.5013], ["O", 0.9478, 0.3447, 0.8038], ["O", 0.4676, 0.7712, 0.9519], ["O", 0.3316, 0.6197, 0.8058], ["O", 0.5918, 0.7799, 0.556], ["O", 0.1664, 0.0593, 0.876], ["O", 0.8603, 0.4732, 0.7509], ["O", 0.5719, 0.7201, 0.7982], ["Zr", 0.9641, 0.7898, 0.8366], ["O", 0.7316, 0.8749, 0.6148], ["O", 0.7367, 0.2047, 0.9131], ["O", 0.9336, 0.9982, 0.5688], ["O", 0.223, 0.2624, 0.6025], ["O", 0.628, 0.4917, 0.5792], ["Zr", 0.2346, 0.7942, 0.5587], ["Zr", 0.2159, 0.6615, 0.9222], ["Zr", 0.6168, 0.6051, 0.543], ["Zr", 0.8662, 0.4969, 0.8154], ["O", 0.2312, 0.529, 0.8765], ["Zr", 0.5514, 0.1209, 0.5602], ["O", 0.0806, 0.8593, 0.5789], ["O", 0.375, 0.1339, 0.5631], ["O", 0.3355, 0.0168, 0.8225], ["O", 0.1584, 0.7721, 0.5099], ["Si", 0.1691, 0.9256, 0.7301], ["O", 0.9818, 0.5783, 0.6994], ["O", 0.6268, 0.0218, 0.9235], ["O", 0.56, 0.6202, 0.9205], ["O", 0.3012, 0.5463, 0.9536], ["O", 0.5945, 0.1385, 0.4984], ["O", 0.2498, 0.6375, 0.5661], ["O", 0.1174, 0.1806, 0.6595], ["O", 0.2175, 0.0202, 0.9521], ["Zr", 0.4456, 0.7235, 0.8283], ["O", 0.8378, 0.4347, 0.8737], ["Si", 0.1969, 0.0804, 0.6554], ["O", 0.042, 0.3595, 0.6249], ["Si", 0.1043, 0.5025, 0.8797], ["Si", 0.5335, 0.526, 0.8908], ["O", 0.5323, 0.1548, 0.7115], ["O", 0.808, 0.9484, 0.7231], ["O", 0.2449, 0.4043, 0.8045], ["O", 0.019, 0.0196, 0.9333], ["O", 0.5423, 0.6008, 0.6481], ["Si", 0.3577, 0.9456, 0.7847], ["O", 0.7835, 0.8344, 0.5409], ["O", 0.0734, 0.3265, 0.519], ["O", 0.5482, 0.2149, 0.9479], ["Zr", 0.7863, 0.9631, 0.6605], ["Zr", 0.9278, 0.3482, 0.529], ["O", 0.1756, 0.9768, 0.6849], ["Si", 0.4378, 0.809, 0.9083], ["O", 0.6293, 0.9838, 0.6809], ["O", 0.2031, 0.8159, 0.934], ["Zr", 0.9275, 0.8592, 0.7305], ["Si", 0.6677, 0.6723, 0.9399], ["O", 0.1281, 0.5736, 0.772], ["O", 0.7229, 0.5805, 0.6964], ["O", 0.8937, 0.392, 0.6852], ["Zr", 0.7302, 0.7157, 0.8062], ["O", 0.9616, 0.5232, 0.502], ["Zr", 0.8941, 0.4135, 0.6236], ["Si", 0.956, 0.462, 0.7179], ["O", 0.8614, 0.2978, 0.5868], ["O", 0.8242, 0.9433, 0.9276], ["Si", 0.8891, 0.5873, 0.5338]]}, "definitions": "The barrier for holes is the channel's valence edge less the insulator's, and that for electrons is the insulator's conduction edge less the channel's. By our own rule, the glass's valence edge passes over one filled level for every 20 anions, which in oxides usually puts it 0.2 to 0.7 eV under the highest, and with nitrogen can put it further. Its conduction edge passes over up to as many empty levels that are spread over fewer than ten atoms.", "notes_on_the_results": {"caveats": ["The channel has next to no gap in this calculation, and any that the real one has would lower the barrier for electrons."]}, "run_times": ["r²SCAN and HSE06 on the channel's crystal in our DFT code (8 atoms): 296 s on 16 vCPUs (Intel Xeon).", "melt, quench and vibrations of the glass with PET-MAD, 6 runs (108 atoms): 3,154 to 3,234 s each on 4 vCPUs (AMD EPYC).", "r²SCAN relaxation of the glass in our DFT code, 6 runs (108 atoms): 109 to 678 s each on 16 vCPUs (AMD EPYC, Intel Xeon).", "levels of the glass in our DFT code, once with HSE06 and twice with dielectric-dependent PBE0, 6 runs (108 atoms): 219 to 726 s each on 16 vCPUs (AMD EPYC, Intel Xeon).", "melt and quench of the insulator on the channel with PET-MAD, 10 runs (274 atoms): 768 to 1,519 s each on 16 vCPUs (AMD EPYC, Intel Xeon).", "r²SCAN relaxation of the stack in our DFT code, 10 runs (274 atoms): 313 to 685 s each on 16 vCPUs (AMD EPYC, Intel Xeon)."]}